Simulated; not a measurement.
{"material": "amorphous SiO₂/largely crystalline HfO₂ with an oxide layer of 75% Po and 25% Ta", "family": "dipole layers between amorphous silica and largely crystalline hafnia", "design": {"dopant": "Po", "codopant": "Ta", "share": 25}, "added_cations_1e14_per_cm2": {"Po": 5.44, "Ta": 1.81}, "method": "Learned potentials made this structure. NEP89 quenched the two films, and PET-MAD relaxed them, and then, with every mass set to 25 u, melted the middle of the stack at 5000 K, held it at 3200 K for 4.5 ps, cooled it to 1400 K in 9 ps and then to 100 K, and relaxed it. r²SCAN at 500 eV (PAW, Γ point, dipole correction) then relaxed it for up to 12 steps, towards 0.12 eV/Å. Atoms tagged 0 stayed where the potentials put them, and those tagged 2 moved as one body. The undoped stacks' and crystalline oxides' values were calculated beforehand in the DFT code, with the same PAW files. A threshold shift is the vacuum step of a blank, which is the same stack with a layer of HfO₂, less this stack's.", "check_against_measurements": "This method missed its check: for six elements, differences between mean shifts were 0.32 V off, where 0.25 was allowed and predicting no change gives 0.44. That supports a large change's direction, and not its size. The other quantities are unchecked. No measured shift was compared for Po.", "limits": "There is no silicon channel, gate metal or fixed charge, and the layer was put at the interface by hand. The potentials have no explicit long-range electrostatics. PET-MAD's energies favour large dipoles more than r²SCAN's do, so it probably exaggerates differences between layers. The slab's free faces can set its gap. The melt's height is fixed by an assumed volume for each oxide, which the added thickness mostly repeats.", "note": "This is one small glass. Its step scatters from glass to glass by 0.6 to 1.2 V, depending on the layer, so only the mean of many is a prediction. A state's shares are as the DFT code divides it among the atoms, and another division would give other shares.", "zero_of_the_shifts": "The blank only adds HfO₂ to HfO₂, which should shift nothing, yet its vacuum step lies 0.26 ± 0.05 V from that of the stack with no layer, for an unknown cause. So the zero of these shifts is unsure by about that much, and those from the blank were mostly more negative than the measured ones.", "threshold_shift_of_all_cells_V": {"mean": -0.857, "standard_error": 0.063, "cells": 126, "mean_from_the_stack_with_no_layer": -0.587}, "r2SCAN": {"vacuum_step_hafnia_less_silica_eV": -0.611, "slab_gap_eV": 2.811, "highest_filled_state_shares": {"O": 0.84, "Si": 0.0, "Hf": 0.03, "Po": 0.12, "Ta": 0.0}, "lowest_empty_state_shares": {"O": 0.47, "Si": 0.02, "Hf": 0.02, "Po": 0.47, "Ta": 0.02}, "threshold_shift_V": -0.728, "largest_force_left_eV_per_angstrom": 0.185, "dopants": {"Po": {"effective_coordination_number": 4.29, "oxygen_bond_angstrom": 2.126, "share_of_its_oxygens_on_Si": 0.35, "share_of_its_oxygens_on_Hf": 0.57}, "Ta": {"effective_coordination_number": 5.67, "oxygen_bond_angstrom": 1.972, "share_of_its_oxygens_on_Si": 0.25, "share_of_its_oxygens_on_Hf": 0.67}}, "Si_O_Si_bridges": 42, "oxygens_on_one_Si": 12, "O_O_bonds": 0}, "structure_from_the_learned_potentials": {"cell_angstrom": [10.5, 10.5, 30.0], "elements": "O Si O O O O Si O O O Si O O O Si O O Si O Si O Si O O O Si O Si Si O Si Si O O O O Si O O O O O Si O O O O O Si Si Si Si O O O O O O O O Si O O Si Si Si O O Si O Si O Hf O O O Hf Hf Hf O O O Hf Hf O O O Hf Hf O O Hf O O O O Hf O O Hf Hf Hf O O O O O O Hf O Hf O O O O O Hf O Hf Hf O Hf O Hf O O O O O O Hf O Hf O O O O O Hf Hf O O O O O Po O Po Po O Po Ta O O O O O O O O O Po Ta O O O Po O O", "tags": "1010111101100101101110101000101111011100001000010010101001000001011011002222222111221221121211111221122211222111212121212121212122112212121112111111111111111111111111111", "positions_angstrom": [[1.709, 9.346, 17.232], [9.276, 6.598, 9.016], [1.306, 10.286, 10.494], [2.996, 5.014, 5.299], [8.995, 3.211, 13.221], [6.848, 10.092, 11.094], [0.369, 5.617, 12.74], [0.196, 0.324, 12.803], [1.563, 6.036, 7.03], [8.595, 6.182, 10.393], [0.212, 0.764, 11.261], [9.256, 2.443, 7.583], [2.486, 1.594, 9.023], [10.441, 1.823, 15.015], [8.118, 1.306, 7.472], [9.263, 0.577, 10.564], [3.796, 5.73, 12.178], [5.619, 5.34, 8.57], [3.471, 0.98, 11.329], [2.756, 0.371, 10.026], [4.72, 3.202, 11.874], [3.418, 9.474, 7.553], [4.937, 8.19, 11.097], [8.483, 7.932, 8.497], [8.03, 2.542, 15.976], [4.455, 5.193, 6.002], [5.246, 6.572, 5.639], [1.819, 4.564, 6.366], [6.207, 8.787, 11.891], [4.248, 5.209, 7.66], [3.859, 1.984, 12.55], [1.177, 3.668, 10.403], [1.424, 6.853, 12.867], [0.526, 4.866, 11.293], [0.328, 7.123, 8.962], [7.259, 7.582, 12.134], [10.086, 0.41, 14.307], [2.769, 4.04, 10.365], [0.644, 3.569, 8.87], [4.739, 2.2, 7.716], [10.146, 8.079, 6.588], [4.772, 8.794, 6.977], [8.067, 6.201, 11.92], [6.522, 4.073, 8.051], [7.016, 1.912, 6.438], [3.622, 9.763, 9.156], [6.17, 6.789, 8.098], [7.347, 2.223, 11.356], [5.922, 2.996, 6.96], [5.887, 7.631, 6.724], [7.663, 0.894, 10.47], [8.675, 8.676, 7.072], [5.667, 9.187, 13.415], [8.685, 10.321, 7.121], [0.78, 2.276, 11.124], [0.257, 4.085, 6.263], [2.465, 3.141, 6.887], [9.376, 6.247, 12.857], [2.119, 8.528, 7.406], [7.323, 1.287, 8.887], [10.026, 3.853, 7.716], [3.101, 0.407, 6.82], [5.366, 3.873, 5.7], [4.188, 9.788, 13.821], [0.922, 7.451, 7.469], [7.529, 3.265, 12.597], [7.208, 4.828, 12.2], [9.201, 5.213, 8.117], [4.125, 4.518, 11.133], [5.211, 5.152, 10.103], [3.167, 1.871, 7.568], [7.318, 8.254, 6.234], [9.801, 2.484, 23.172], [8.446, 9.488, 24.632], [3.196, 5.984, 24.642], [8.446, 5.984, 24.634], [9.814, 5.983, 23.165], [7.144, 4.232, 24.271], [9.814, 9.486, 23.163], [1.874, 3.778, 18.748], [1.16, 7.663, 19.169], [6.721, 7.845, 18.841], [1.899, 7.734, 24.272], [7.151, 7.735, 24.263], [4.251, 5.93, 21.063], [8.388, 0.748, 22.682], [5.996, 2.486, 24.7], [0.406, 2.385, 19.423], [8.328, 7.688, 20.425], [3.138, 4.227, 22.691], [4.698, 4.322, 15.219], [1.891, 0.736, 24.279], [4.201, 7.745, 19.262], [2.175, 6.233, 16.714], [7.014, 6.014, 20.625], [1.79, 5.735, 20.551], [5.567, 9.528, 19.372], [0.744, 2.484, 24.701], [5.667, 4.232, 22.887], [6.457, 4.214, 16.161], [2.983, 4.174, 20.534], [4.562, 5.985, 23.169], [0.418, 4.232, 22.889], [6.006, 5.99, 24.692], [0.232, 4.059, 16.563], [9.72, 3.922, 19.047], [3.15, 7.737, 22.688], [5.666, 0.738, 22.887], [4.549, 2.486, 23.178], [9.443, 2.433, 21.052], [2.941, 0.731, 20.609], [4.187, 0.941, 18.977], [6.007, 9.483, 24.693], [6.284, 5.646, 17.459], [5.676, 7.736, 22.875], [1.827, 9.51, 20.691], [7.144, 0.737, 24.27], [6.926, 3.33, 20.065], [4.561, 9.486, 23.171], [3.342, 0.156, 17.147], [3.187, 2.487, 24.66], [2.663, 7.548, 20.572], [8.388, 4.226, 22.683], [8.512, 4.458, 20.537], [0.754, 5.988, 24.696], [8.758, 6.196, 18.658], [3.195, 9.488, 24.643], [1.754, 2.432, 20.922], [0.418, 0.739, 22.888], [3.136, 0.748, 22.692], [5.48, 6.133, 19.342], [6.686, 0.86, 19.406], [1.893, 4.232, 24.278], [8.438, 2.486, 24.651], [4.527, 4.26, 19.121], [0.428, 7.735, 22.879], [7.14, 9.346, 20.781], [8.401, 7.737, 22.678], [8.348, 0.538, 20.564], [0.494, 9.542, 19.102], [9.664, 9.424, 20.969], [0.754, 9.482, 24.694], [4.38, 2.434, 20.991], [9.56, 6.109, 21.109], [3.04, 9.025, 12.933], [2.973, 7.53, 11.542], [4.536, 0.896, 13.564], [6.896, 1.129, 15.077], [0.727, 5.557, 18.113], [6.517, 2.751, 13.836], [8.177, 7.427, 17.222], [9.654, 3.652, 15.083], [2.708, 2.74, 13.413], [0.537, 4.648, 14.031], [3.586, 9.678, 15.293], [10.447, 9.608, 15.162], [9.09, 8.714, 18.573], [4.382, 9.714, 21.027], [5.856, 2.707, 17.368], [3.233, 1.902, 16.216], [10.235, 7.135, 16.548], [1.38, 8.029, 15.671], [5.518, 2.493, 19.216], [9.684, 0.764, 19.068], [8.231, 4.932, 15.425], [5.111, 9.803, 17.421], [2.794, 3.645, 15.31], [8.423, 0.333, 14.049], [1.729, 0.767, 18.802]]}, "structure_after_r2SCAN": {"cell_angstrom": [10.5, 10.5, 30.0], "elements": "O Si O O O O Si O O O Si O O O Si O O Si O Si O Si O O O Si O Si Si O Si Si O O O O Si O O O O O Si O O O O O Si Si Si Si O O O O O O O O Si O O Si Si Si O O Si O Si O Hf O O O Hf Hf Hf O O O Hf Hf O O O Hf Hf O O Hf O O O O Hf O O Hf Hf Hf O O O O O O Hf O Hf O O O O O Hf O Hf Hf O Hf O Hf O O O O O O Hf O Hf O O O O O Hf Hf O O O O O Po O Po Po O Po Ta O O O O O O O O O Po Ta O O O Po O O", "tags": "1010111101100101101110101000101111011100001000010010101001000001011011002222222111221221121211111221122211222111212121212121212122112212121112111111111111111111111111111", "positions_angstrom": [[2.222, 9.352, 16.991], [9.276, 6.598, 9.016], [1.366, 10.279, 10.524], [2.996, 5.014, 5.299], [9.234, 3.091, 13.147], [7.018, 10.006, 10.98], [0.553, 5.658, 12.666], [0.085, 0.281, 12.73], [1.563, 6.036, 7.03], [8.638, 6.12, 10.374], [0.246, 0.775, 11.23], [9.256, 2.443, 7.583], [2.486, 1.594, 9.023], [10.725, 1.727, 14.937], [8.118, 1.306, 7.472], [9.36, 0.624, 10.41], [3.833, 5.721, 12.149], [5.619, 5.34, 8.57], [3.565, 1.004, 11.277], [2.786, 0.386, 10.028], [4.87, 3.206, 11.819], [3.418, 9.474, 7.553], [5.113, 8.105, 10.99], [8.483, 7.932, 8.497], [8.399, 2.592, 15.98], [4.455, 5.193, 6.002], [5.246, 6.572, 5.639], [1.819, 4.564, 6.366], [6.389, 8.711, 11.78], [4.248, 5.209, 7.66], [4.006, 1.992, 12.494], [1.252, 3.658, 10.377], [1.556, 6.948, 12.747], [0.665, 4.922, 11.209], [0.328, 7.123, 8.962], [7.411, 7.514, 12.122], [10.268, 0.303, 14.325], [2.86, 3.986, 10.328], [0.644, 3.569, 8.87], [4.739, 2.2, 7.716], [10.146, 8.079, 6.588], [4.772, 8.794, 6.977], [8.212, 6.137, 11.924], [6.522, 4.073, 8.051], [7.016, 1.912, 6.438], [3.622, 9.763, 9.156], [6.17, 6.789, 8.098], [7.44, 2.131, 11.424], [5.922, 2.996, 6.96], [5.887, 7.631, 6.724], [7.75, 0.876, 10.441], [8.675, 8.676, 7.072], [5.896, 9.153, 13.28], [8.685, 10.321, 7.121], [0.854, 2.28, 11.125], [0.257, 4.085, 6.263], [2.465, 3.141, 6.887], [9.555, 6.256, 12.796], [2.119, 8.528, 7.406], [7.323, 1.287, 8.887], [10.026, 3.853, 7.716], [3.101, 0.407, 6.82], [5.366, 3.873, 5.7], [4.461, 9.788, 13.657], [0.922, 7.451, 7.469], [7.724, 3.192, 12.641], [7.395, 4.76, 12.231], [9.201, 5.213, 8.117], [4.191, 4.498, 11.122], [5.245, 5.192, 10.103], [3.167, 1.871, 7.568], [7.318, 8.254, 6.234], [10.388, 2.576, 22.819], [9.033, 9.58, 24.28], [3.782, 6.076, 24.289], [9.032, 6.075, 24.281], [10.4, 6.075, 22.812], [7.731, 4.323, 23.918], [10.4, 9.577, 22.81], [2.472, 3.849, 18.39], [1.624, 7.723, 18.882], [7.254, 7.949, 18.471], [2.486, 7.825, 23.919], [7.737, 7.826, 23.91], [4.783, 6.06, 20.688], [8.974, 0.84, 22.329], [6.583, 2.578, 24.347], [0.985, 2.495, 19.067], [8.89, 7.784, 20.057], [3.724, 4.318, 22.338], [4.953, 4.496, 15.074], [2.478, 0.828, 23.926], [4.712, 7.895, 18.857], [2.701, 6.257, 16.433], [7.557, 6.128, 20.274], [2.348, 5.808, 20.122], [6.163, 9.646, 19.017], [1.33, 2.576, 24.349], [6.253, 4.324, 22.534], [6.803, 4.278, 15.844], [3.551, 4.254, 20.183], [5.148, 6.076, 22.817], [1.004, 4.323, 22.536], [6.592, 6.081, 24.339], [0.686, 3.968, 16.378], [10.336, 4.077, 18.81], [3.737, 7.828, 22.335], [6.252, 0.83, 22.534], [5.136, 2.577, 22.826], [10.008, 2.51, 20.703], [3.49, 0.782, 20.294], [4.746, 0.95, 18.685], [6.594, 9.574, 24.34], [6.757, 5.727, 17.139], [6.263, 7.828, 22.523], [2.388, 9.585, 20.335], [7.731, 0.829, 23.918], [7.514, 3.47, 19.568], [5.148, 9.578, 22.818], [3.812, 0.24, 16.9], [3.774, 2.579, 24.307], [3.229, 7.646, 20.228], [8.975, 4.317, 22.33], [9.047, 4.567, 20.226], [1.341, 6.08, 24.343], [9.318, 6.3, 18.336], [3.782, 9.579, 24.291], [2.333, 2.51, 20.575], [1.004, 0.83, 22.535], [3.723, 0.84, 22.34], [6.028, 6.27, 18.975], [7.256, 0.991, 19.084], [2.479, 4.323, 23.925], [9.024, 2.578, 24.298], [5.093, 4.347, 18.802], [1.015, 7.827, 22.526], [7.706, 9.457, 20.4], [8.988, 7.828, 22.325], [8.938, 0.652, 20.22], [1.019, 9.632, 18.753], [10.222, 9.523, 20.598], [1.34, 9.573, 24.342], [4.973, 2.516, 20.636], [10.127, 6.212, 20.745], [3.271, 9.007, 12.816], [3.141, 7.527, 11.442], [4.753, 0.885, 13.418], [7.114, 1.162, 15.342], [1.25, 5.675, 17.932], [6.764, 2.806, 13.939], [8.762, 7.476, 16.853], [9.995, 3.575, 14.991], [2.903, 2.765, 13.378], [0.811, 4.652, 13.897], [3.945, 9.621, 15.152], [10.901, 9.507, 15.016], [9.626, 8.837, 18.16], [4.965, 9.785, 20.681], [6.161, 2.701, 16.993], [3.634, 1.944, 16.003], [10.75, 7.072, 16.208], [1.905, 8.03, 15.43], [6.041, 2.584, 18.914], [10.252, 0.879, 18.71], [8.632, 4.947, 15.225], [5.825, 10.12, 16.981], [3.095, 3.754, 15.24], [8.626, 0.102, 14.495], [2.289, 0.848, 18.46]]}, "run_times": ["melt and quench of 2 cells with the learned potential PET-MAD, 64 runs (169 atoms): 2,143 to 4,948 s each on 4 vCPUs (AMD EPYC, Intel Xeon).", "r²SCAN relaxation, 128 runs (169 atoms): 543 to 2,041 s each on 16 vCPUs (AMD EPYC, Intel Xeon).", "HSE06 single point, 4 runs (169 atoms): 779 to 1,603 s each on 16 vCPUs (AMD EPYC)."]}